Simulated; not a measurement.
{"formula": "Sc5Cu2Sb", "space_group": "I4/mcm", "property": "Bader charges", "method": {"name": "r²SCAN, with Bader's analysis of the density", "program": "our DFT code", "known_error": "In our tests on over 100 crystals, our DFT code's and VASP's mean charges of an element differed by 0.01 e in the median, and by about 0.3 e at most, in perchlorates, where our DFT code's match a calculation with all the electrons."}, "notes": ["Sites are numbered by element in the order of the structure's list, and are given only where an element's atoms differ by 0.05 e or more.", "A Bader charge is not an oxidation state: in a salt it's usually smaller, and in an alloy it also counts how the atoms share the space.", "Our own script averages the atoms' charges, and gives any maximum of the density on a bond between two like atoms of a non-metal or metalloid to those atoms.", "Electrons between the atoms, as in an electride, count as an atom's unless the density has a maximum there.", "The values leave out spin–orbit coupling."], "structure": {"cell": {"a": 7.39, "c": 11.988}, "sites": [["Sc", "4c", 0, 0, 0], ["Sc", "16l", 0.1558, 0.6558, 0.14], ["Cu", "8h", 0.3696, 0.8696, 0], ["Sb", "4a", 0, 0, 0.25]], "relaxed_in": "r²SCAN", "starting_structure": "a calculated one from the Alexandria database"}, "values": {"mean_charges_e": {"Sc": 1.34, "Cu": -2.09, "Sb": -2.25}, "charges_of_unlike_sites_e": {"Sc1": 1.43, "Sc2": 1.32}, "mean_basin_volumes_Å3": {"Sc": 13.7, "Cu": 26.9, "Sb": 39.2}, "electrons_outside_the_atoms_per_formula_unit": 0.26}, "ground_state": {"method": "r²SCAN", "program": "our DFT code", "energy_above_hull_meV_per_atom": 16, "magnetic_order": "none"}, "notes_on_the_results": {"notes": ["The density has maxima away from the nuclei, whose 0.26 electrons per formula unit belong to no atom."]}, "run_times": {"this_property": ["Our DFT code, r²SCAN single point with Bader charges (16 atoms, 7×7×7 k-mesh): 17 s on 16 vCPUs (AMD EPYC)."]}}